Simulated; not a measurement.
{"formula": "VPd2Au6", "space_group": "C2/m", "property": "magnetic moments under pressure", "method": {"name": "r²SCAN, from cells of slightly less and more volume with the shape and atoms relaxed, at 0 K", "program": "dft", "known_error": "In our tests of r²SCAN on three strongly magnetic metals, the net moment's fall with pressure was within 12% of the measured one in two of them, but three times too small in YFe₂, and in 29 crystals whose d ln m/d ln V was 1 or more, another meta-GGA found no magnetic order in half, and typically differed by a factor of two in the rest."}, "notes": ["The values leave out spin–orbit coupling.", "The remaining notes are on the crystal's structure and ground state.", "r²SCAN can give a metal moments that are too large, or that the real one lacks, and can choose the wrong order."], "structure": {"cell": {"a": 12.267, "b": 3.976, "c": 6.479, "beta": 108.51}, "sites": [["V", "2a", 0, 0, 0], ["Pd", "4i", 0.4467, 0, 0.673], ["Au", "4i", 0.108, 0, 0.6705], ["Au", "4i", 0.2202, 0, 0.3336], ["Au", "4i", 0.3395, 0, 0.9964]], "relaxed_in": "r²SCAN", "starting_structure": "a calculated one from the Alexandria database"}, "values": {"log_moment_slope_with_log_volume": 0.52, "hydrostatic_bulk_modulus_GPa": 154}, "ground_state": {"method": "r²SCAN", "program": "dft", "energy_above_hull_meV_per_atom": 4, "magnetic_order": "antiferromagnetic"}, "notes_on_the_results": {"notes": ["With 2% less and more volume (steps of 0.02 in ln V), and the shape and atoms relaxed, in the same magnetic order, the pressure changes by +3.27 and −2.91 GPa, which is a bulk modulus of 154 GPa. Each 1% of volume changes a by 0.38%, b by 0.28% and c by 0.35%, and the angles too.", "The integral of the spin density's size, which is 0.32 μB per atom, changes by −1.07% when squeezed and by +1.02% when stretched, so d ln m/d ln V is 0.52."]}, "run_times": {"this_property": ["r²SCAN relaxation in a fixed cell, 9 runs (18 atoms, 336 k-points, spin-polarised): from 1.9 min (1 step) to 8.2 min (3 steps) on 16 vCPUs, summing to 34 min."]}}